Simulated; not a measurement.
{"formula": "LiAl(NH2)4", "space_group": "P2_1/c", "property": "point defect", "of": {"defect": "O on N's site", "site_is_one_of": [["N", "4e", 0.2063, 0.5404, 0.2252], ["N", "4e", 0.2578, 0.7409, 0.969], ["N", "4e", 0.2618, 0.5381, 0.75], ["N", "4e", 0.3113, 0.2382, 0.017]]}, "method": {"name": "HSE06 supercell at one k-point, with the atoms held where r²SCAN+rVV10 left them after a search in PBEsol, and corrected for its size", "program": "VASP 6.6.1, with our DFT code for the band gap and the permittivities, and pydefect 0.10.1 for the correction"}, "notes": ["Charges from +1 to −1 were calculated, in a supercell of 112 atoms whose images lie 10.1 Å apart. There, at one mean-value k-point, away from Γ, VASP relaxed 13 defect structures with PBEsol, and then, with r²SCAN+rVV10, the best at each charge that the defect held. A relaxation stops, often at its first step in the second functional, once it is predicted to gain under 4 meV more in the first or 8 meV in the second, and that gain is counted. One that runs out of steps may have up to 50 meV left. The size correction (after Kumagai and Oba) uses a static permittivity of 3.7 to 4.4 by axis. Of the four sites that N has, only three were calculated.", "Only the nearest neighbours are listed, so longer bonds may be left out.", "The remaining notes are on the crystal's structure and ground state.", "The gap in r²SCAN+rVV10 is typically 20 to 30% too narrow, by our tests."], "caution": "Some of these results are doubtful; see the notes after them.", "structure": {"cell": {"a": 7.173, "b": 7.07, "c": 11.601, "beta": 126.99}, "sites": [["Li", "4e", 0.1507, 0.0384, 0.3772], ["Al", "4e", 0.3631, 0.7373, 0.3569], ["N", "4e", 0.2063, 0.5404, 0.2252], ["N", "4e", 0.2578, 0.7409, 0.969], ["N", "4e", 0.2618, 0.5381, 0.75], ["N", "4e", 0.3113, 0.2382, 0.017], ["H", "4e", 0.1023, 0.6953, 0.4274], ["H", "4e", 0.1421, 0.5592, 0.6422], ["H", "4e", 0.2088, 0.5474, 0.1385], ["H", "4e", 0.2368, 0.2498, 0.5686], ["H", "4e", 0.2461, 0.115, 0.9605], ["H", "4e", 0.2525, 0.0942, 0.7633], ["H", "4e", 0.3657, 0.7203, 0.5742], ["H", "4e", 0.3913, 0.038, 0.2605]], "relaxed_in": "r²SCAN+rVV10", "starting_structure": "a calculated one from the Open Quantum Materials Database"}, "values": {"host_band_gap_eV": 5.01, "stable_charges": null, "transition_levels": [{"charges": "+1/-1", "above_valence_band_eV": null, "below_conduction_band_eV": null}]}, "ground_state": {"method": "r²SCAN+rVV10", "program": "our DFT code", "energy_above_hull_meV_per_atom": 0, "magnetic_order": "none"}, "notes_on_the_results": {"notes": ["VASP then ran HSE06 on three of the defect's structures and on the perfect cell, with the atoms held. Those are the states that were stable in r²SCAN or might become so, and the hybrid hasn't tested any other charge. The valence-band top is the perfect cell's highest level, moved by r²SCAN's step from its k-point to the true top, and the gap of 5.0 eV is HSE06's by our DFT code.", "As the Fermi level rises through the gap, the defect's charge seems to go from +1 to −1. (+1/−1) isn't settled: at a charge of 0, no state was found that holds its electron, but with a calculated band mass of 0.49 free-electron masses that would be bound too tightly for a hydrogen-like model. Whatever that state's energy, the charges +1 and −1 cross 3.90 eV above the valence-band top and 1.10 eV below the conduction-band bottom, so the donor level is at least that deep. The charge of −1 may not be stable at all, since the state at a charge of 0 may lie lower.", "Counting from the valence-band top, the study from r²SCAN+rVV10's energies, in the same gap, has (+1/−1) unsettled at 3.75 eV.", "At a charge of +1, it has 1 H at 0.97 Å, where N had 2 H at 1.02 Å (of which 1 H is now 1.83 Å away), and one H atom has moved 0.9 Å away from the defect's site. At a charge of −1, it has 1 H at 1.05 Å and 1 Al at 1.72 Å, where N had 2 H at 1.02 Å and 1 Al at 1.87 Å (of which 1 H is now 2.35 Å away), and lies 0.3 Å off the site, and one H atom has moved 1.6 Å away from the defect's site.", "At a charge of −1, HSE06 leaves a force of 0.8 eV/Å, net of any in the perfect cell, on an atom, so that state might gain up to some tenths of an eV by relaxing.", "It didn't settle on every site, so a lower one may have been missed.", "These further numbers aren't settled. By HSE06's own states, at +1, 0 and −1, (+1/0) lies 0.33 eV inside the conduction band.", "HSE06 often makes so wide a gap too narrow, by a few tenths of an eV or, in the widest, by over 2 eV, so levels may lie further from one edge or both than is given, and one just inside the true gap may be missed.", "The remaining notes are on the crystal's structure and ground state.", "Learned potentials relaxed some other structures of this formula and put them higher, and DFT didn't calculate them, so one may still be lower."], "on_the_method": {"known_error": "Twenty donors' levels were 0.13 eV from measured ones on average, but the eight deeper than 0.1 eV were 0.3 off and the worst 1.2."}}, "run_times": {"this_property": ["Our DFT code, r²SCAN single point, 2 runs (56 atoms): 7 s (96 k-points) and 12 s (24 k-points) on 16 vCPUs.", "Our DFT code, r²SCAN single point with band energies, 3 runs (56 atoms): from 5 s (24 k-points, bands at 5 k-points) to 14 s (48 k-points, bands at 4 k-points) on 16 vCPUs, summing to 28 s.", "Our DFT code, HSE06 single point (56 atoms, 12 k-points): 1.9 min on 16 vCPUs (Intel Xeon).", "Our DFT code, r²SCAN DFPT Γ-point phonons, permittivity and Born charges with their ground state (56 atoms, 24 k-points, further k-points of its own for the field's response): 1.9 min on 16 vCPUs (Intel Xeon).", "pydefect, finite-size charge corrections, 16 runs: 2 to 4 s each on 4 vCPUs (AMD EPYC), summing to 38 s.", "Its runs, timed or not, include those on the perfect crystal, and the semilocal search for the defect's structures."]}}